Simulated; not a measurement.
{"material": "AlN with Nd on 33.3% of the cation sites, stress-free", "wanted": "its permittivity, stiffness and piezoelectric constants", "series": ["AlN with 16 X on cation sites, in a cell of 48 formula units, stress-free: the element X changes", "AlN with n Nd on cation sites, in a cell of 48 formula units, stress-free: the number n changes"], "method": "Plane-wave PAW DFT in our DFT code, at 0 K, in a neutral periodic cell of 48 formula units, Al32Nd16N48, with a smooth cutoff centred at 570 eV (510 in HSE06). Structures were searched with the learned potential PET-MAD, and relaxed on the forces of r²SCAN+rVV10. The cations are in one fixed quasi-random arrangement. The cell's a and c are relaxed, and it keeps its hexagonal shape. The 4f shell of Nd is held in the core. Values in r²SCAN, PBEsol, LDA and HSE06 are each relaxed again in that functional, on its own lattice. Gaps are between the last filled and the first empty level on four k-points that include Γ, after a search for lower electronic states. Optical permittivities and Born charges are by perturbation theory, on k-points that our DFT code refines. The ions' harmonic response, the stiffness and the Berry phases are by finite differences on the k-point (¼, ¼, ¼), and in HSE06 on those four points.", "definitions": "Permittivities are relative and at fixed strain, stiffnesses are at fixed field, and piezoelectric constants are the proper ones. All are those of one domain, with no part from moving walls, hopping defects or a change of phase. Axis 3 is c, from a cation to the anion that it bonds along c, and the tensors are averaged about it. d33f = e33/C33 and e31f = e31 − e33·C13/C33 are a clamped film's, kt² = e33²/(e33² + ε₀·ε33·C33), and the sound speed is the longitudinal one at open circuit. The effective polar frequency is that at which one vibration with all the Born charges' strength would give the ions' part of the permittivity. The shifts are means along axis 3, for a field or a strain along it, and linearity is tested only there. Coordinations are Hoppe's effective ones.", "known_errors": ["Mean errors of r²SCAN+rVV10 against measurements at room temperature, with marks that were set beforehand: undoped wurtzites' stiffness, 5% on 15 values (mark 10%); undoped wurtzites' piezoelectric constants, 17% on 6 values (mark 20%); undoped wurtzites' static permittivity, 8% on 5 values (mark 15%); AlScN's stiffness, 5% on 14 values (mark 10%) and 8% on 6 changes with doping (mark 50%); AlScN's piezoelectric constants e, 10% on 11 values (mark 20%) and 22% on 2 changes with doping (mark 50%); AlScN's piezoelectric constants d, 13% on 7 values (mark 30%); d33 in wurtzite alloys other than AlScN, 57% on 4 values (mark 30%), which misses; their gain in d33, 37% on 6 changes with doping (mark 50%); AlN alloys' coupling, 36% on 7 values (mark 30%) and 65% on 2 changes with doping (mark 50%), which misses; AlN alloys' sound speed, 6% on 5 values (mark 7%) and 20% on 3 changes with doping (mark 50%); AlN alloys' static permittivity, 19% on 8 values (mark 20%); wurtzites' optical permittivity, 12% on 11 values (mark 10%) and 37% on 5 changes with doping (mark 50%), which misses.", "For AlN and its alloys alone, the sizes were off by these amounts: static permittivity −35 to +15% (9 values); constants e −13 to +24% (14 values); constants d −22 to +28% (9 values); coupling −4 to +94% (7 values); stiffness −16 to +14% (19 values); optical permittivity −6 to −3% (3 values).", "Most alloys' measured values are films' or resonators', and laboratories differ by up to about half, so that error may not all be the method's. Strained films, GaN's piezoelectric constants and hosts other than AlN, GaN and ZnO weren't checked against measurements.", "Against denser k-meshes, in three alloys, the semilocal permittivities, stiffnesses and e33 moved by 0.2% at most, and the shears' e by under 2%.", "In 8 polar cells VASP, along our DFT code's patterns of shifts, differed on average by 12.6% in the ions' part of ε33, 1.2% in e33 and 0.3% in C33.", "In 12 nitride alloys, the standard deviation between two or three quasi-random arrangements was 0 to 8% in e33, 1 to 12% in d33f and 0 to 5% in ε33."], "phases": {"wurtzite": {"static_permittivity_33": {"r²SCAN+rVV10": 15.17, "r²SCAN": 15.35, "PBEsol": 15.88, "LDA": 15.44, "HSE06": 15.31}, "static_permittivity_11": {"r²SCAN+rVV10": 12.67, "r²SCAN": 12.63, "PBEsol": 13.14, "LDA": 13.01, "HSE06": 12.14}, "optical_permittivity_33": {"r²SCAN+rVV10": 5.78, "r²SCAN": 5.74, "PBEsol": 6.36, "LDA": 6.3, "HSE06": 5.45}, "optical_permittivity_11": {"r²SCAN+rVV10": 5.81, "r²SCAN": 5.76, "PBEsol": 6.39, "LDA": 6.35, "HSE06": 5.44}, "e33_C_per_m2": {"r²SCAN+rVV10": 1.46, "r²SCAN": 1.4, "PBEsol": 1.63, "LDA": 1.68, "HSE06": 1.5}, "e31_C_per_m2": {"r²SCAN+rVV10": -0.8, "r²SCAN": -0.77, "PBEsol": -0.84, "LDA": -0.87, "HSE06": -0.86}, "e15_C_per_m2": {"r²SCAN+rVV10": -0.63, "r²SCAN": -0.58, "PBEsol": -0.62, "LDA": -0.66, "HSE06": -0.59}, "d33_pm_per_V": {"r²SCAN+rVV10": 11.6, "r²SCAN": 11.1, "PBEsol": 14.6, "LDA": 14.4, "HSE06": 12.5}, "d31_pm_per_V": {"r²SCAN+rVV10": -6.1, "r²SCAN": -5.8, "PBEsol": -7.5, "LDA": -7.5, "HSE06": -6.6}, "d15_pm_per_V": {"r²SCAN+rVV10": -11.9, "r²SCAN": -10.8, "PBEsol": -12.3, "LDA": -13.0, "HSE06": -10.8}, "d33f_pm_per_V": {"r²SCAN+rVV10": 6.11, "r²SCAN": 5.91, "PBEsol": 7.35, "LDA": 7.15, "HSE06": 6.41}, "e31f_C_per_m2": {"r²SCAN+rVV10": -1.46, "r²SCAN": -1.4, "PBEsol": -1.63, "LDA": -1.68, "HSE06": -1.55}, "thickness_coupling_kt2_percent": {"r²SCAN+rVV10": 6.2, "r²SCAN": 5.8, "PBEsol": 7.9, "LDA": 8.1, "HSE06": 6.6}, "C33_GPa": {"r²SCAN+rVV10": 239, "r²SCAN": 237, "PBEsol": 222, "LDA": 234, "HSE06": 234}, "C11_GPa": {"r²SCAN+rVV10": 220, "r²SCAN": 220, "PBEsol": 209, "LDA": 217, "HSE06": 220}, "C12_GPa": {"r²SCAN+rVV10": 117, "r²SCAN": 115, "PBEsol": 113, "LDA": 119, "HSE06": 114}, "C13_GPa": {"r²SCAN+rVV10": 108, "r²SCAN": 106, "PBEsol": 108, "LDA": 114, "HSE06": 108}, "C44_GPa": {"r²SCAN+rVV10": 53, "r²SCAN": 54, "PBEsol": 50, "LDA": 51, "HSE06": 55}, "sound_speed_along_c_km_per_s": {"r²SCAN+rVV10": 7.09, "r²SCAN": 7.06, "PBEsol": 6.89, "LDA": 6.99, "HSE06": 7.03}, "gap_eV": {"r²SCAN+rVV10": 2.56, "r²SCAN": 2.59, "PBEsol": 2.12, "LDA": 2.18, "HSE06": 3.28}, "lattice_constants_A": {"r²SCAN+rVV10": [3.365, 5.334], "r²SCAN": [3.373, 5.345], "PBEsol": [3.37, 5.315], "LDA": [3.341, 5.276], "HSE06": [3.374, 5.324]}, "what_explains_them_in_r²SCAN+rVV10": {"c_over_a": 1.585, "mean_u": 0.3856, "least_and_most_buckling_of_a_column_A": [0.24, 0.85], "volume_per_cation_site_A3": 26.16, "density_g_per_cm3": 5.083, "by_element": {"Al": {"coordination": 3.9, "bond_A": 1.928, "bader_charge_e": 2.47, "born_charge_11_33_e": [2.65, 2.75], "shift_against_N_pm_per_MV_per_cm": 0.35, "shift_against_N_pm_per_percent_of_strain": 0.73}, "Nd": {"coordination": 4.0, "bond_A": 2.319, "bader_charge_e": 1.83, "born_charge_11_33_e": [3.49, 3.57], "shift_against_N_pm_per_MV_per_cm": 0.57, "shift_against_N_pm_per_percent_of_strain": 1.85}, "N": {"coordination": 3.1, "bond_A": 1.963, "bader_charge_e": -2.26, "born_charge_11_33_e": [-2.93, -3.02]}}, "largest_shear_stress_that_the_held_shape_leaves_GPa": 1.5, "effective_polar_frequency_11_33_per_cm": [475, 420], "ions'_part_of_the_permittivity_33": {"linear": 9.39, "between fields of ±1 MV/cm": 9.34}, "with_the_ions_clamped": {"e33_C_per_m2": -0.68, "C33_GPa": 350}, "ions'_part_of_e33_C_per_m2": {"linear": 2.15, "between strains of ±0.5%": 2.15}}}}, "changes": {"from": "AlN, stress-free", "the wurtzite phase's static permittivity along c": {"r²SCAN+rVV10": 6.02, "r²SCAN": 6.18, "PBEsol": 6.09, "LDA": 5.91, "HSE06": 6.16, "methods_agree_on_the_sign": "yes"}, "the wurtzite phase's e33, in C/m²": {"r²SCAN+rVV10": -0.05, "r²SCAN": -0.06, "PBEsol": 0.04, "LDA": 0.04, "HSE06": -0.03, "methods_agree_on_the_sign": "no"}, "the wurtzite phase's d33 with its plane clamped, in pm/V": {"r²SCAN+rVV10": 2.19, "r²SCAN": 2.1, "PBEsol": 2.87, "LDA": 2.72, "HSE06": 2.39, "methods_agree_on_the_sign": "yes"}, "the wurtzite phase's thickness coupling kt², in %": {"r²SCAN+rVV10": -0.6, "r²SCAN": -0.6, "PBEsol": 0.3, "LDA": 0.2, "HSE06": -0.5, "methods_agree_on_the_sign": "no"}, "the wurtzite phase's C33, in GPa": {"r²SCAN+rVV10": -145, "r²SCAN": -147, "PBEsol": -132, "LDA": -137, "HSE06": -147, "methods_agree_on_the_sign": "yes"}}, "r²SCAN+rVV10_structure_of_the_wurtzite_phase": {"cell_A": [[10.096, 0.0, 0.0], [0.0, 11.658, 0.0], [0.0, 0.0, 10.667]], "fractional_positions": {"Al": "0.9989 0.0210 0.9928; 0.1674 0.2411 0.9979; 0.9957 0.1538 0.2408; 0.9931 0.0175 0.5020; 0.1400 0.2600 0.5011; 0.9894 0.1723 0.7465; 0.1559 0.4113 0.7505; 0.9904 0.6792 0.2740; 0.1552 0.9341 0.2665; 0.9835 0.4976 0.5203; 0.9849 0.6700 0.7460; 0.1528 0.9211 0.7552; 0.3285 0.1693 0.2662; 0.5111 0.4043 0.2612; 0.5210 0.2495 0.4739; 0.3351 0.4921 0.0105; 0.5008 0.7408 0.9931; 0.5239 0.9228 0.2634; 0.5256 0.7512 0.5077; 0.5170 0.9034 0.7382; 0.8270 0.2434 0.9782; 0.6796 0.1532 0.2666; 0.6870 0.9940 0.4989; 0.8340 0.2484 0.5087; 0.6754 0.1571 0.7271; 0.8285 0.4116 0.7381; 0.6479 0.4960 0.9892; 0.8467 0.9233 0.2661; 0.6842 0.5032 0.5113; 0.8296 0.7509 0.5129; 0.6755 0.6676 0.7411; 0.8445 0.9252 0.7373", "Nd": "0.1519 0.4051 0.2406; 0.9824 0.4874 0.9785; 0.1327 0.7609 0.0124; 0.1544 0.7661 0.4999; 0.3413 0.9873 0.0107; 0.5145 0.2587 0.0244; 0.3532 0.0099 0.4871; 0.3232 0.1601 0.7363; 0.5149 0.4033 0.7412; 0.3458 0.6776 0.2384; 0.3340 0.4866 0.4896; 0.3397 0.6757 0.7591; 0.6720 0.0022 0.9961; 0.8267 0.4032 0.2590; 0.8080 0.7626 0.9912; 0.6753 0.6664 0.2522", "N": "0.9996 0.0005 0.1841; 0.1635 0.2134 0.1777; 0.9875 0.1741 0.4304; 0.1235 0.4148 0.4529; 0.0018 0.0133 0.6832; 0.1299 0.2613 0.6808; 0.9986 0.1795 0.9314; 0.1873 0.3998 0.9460; 0.9834 0.5378 0.1904; 0.1467 0.7710 0.2442; 0.9691 0.6527 0.4533; 0.1442 0.9543 0.4368; 0.9939 0.4999 0.7085; 0.1356 0.7623 0.7225; 0.9741 0.6654 0.9170; 0.1450 0.9436 0.9301; 0.3446 0.0022 0.2420; 0.5094 0.2361 0.2457; 0.3189 0.2133 0.4412; 0.5459 0.4112 0.4377; 0.3336 0.9590 0.7053; 0.5218 0.2201 0.6514; 0.3280 0.1725 0.9490; 0.4868 0.4327 0.9469; 0.3549 0.4735 0.1992; 0.5194 0.7901 0.1618; 0.3623 0.6844 0.4614; 0.5449 0.9008 0.4371; 0.3098 0.4855 0.6997; 0.5351 0.7541 0.6793; 0.3343 0.6575 0.9901; 0.5132 0.8813 0.9103; 0.6822 0.9999 0.2207; 0.8299 0.2188 0.1656; 0.6856 0.1591 0.4436; 0.8326 0.4109 0.4775; 0.6771 0.9953 0.6830; 0.8316 0.2467 0.6866; 0.6765 0.1738 0.9033; 0.7874 0.3981 0.9207; 0.6447 0.4790 0.1672; 0.8571 0.7727 0.2082; 0.6776 0.6629 0.4640; 0.8479 0.9168 0.4511; 0.6930 0.5145 0.6847; 0.8332 0.7584 0.6952; 0.6360 0.6466 0.9221; 0.8614 0.9405 0.9137"}}, "run_times": ["one phase's search with PET-MAD, and its r²SCAN+rVV10 relaxations in our DFT code, 2 runs (96 atoms): 210 to 237 s each on 8 vCPUs (AMD EPYC, Intel Xeon).", "r²SCAN+rVV10 relaxations and responses to fields and strains, for 1 phase, in our DFT code (96 atoms): 2,583 s on 8 vCPUs (Intel Xeon).", "the phases relaxed again in r²SCAN, in our DFT code, with steps from PET-MAD (96 atoms): 98 s on 8 vCPUs (Intel Xeon).", "r²SCAN relaxations and responses to fields and strains, for 1 phase, in our DFT code (96 atoms): 1,181 s on 8 vCPUs (AMD EPYC).", "the phases relaxed again in PBEsol, in our DFT code, with steps from PET-MAD (96 atoms): 59 s on 8 vCPUs (AMD EPYC).", "PBEsol relaxations and responses to fields and strains, for 1 phase, in our DFT code (96 atoms): 1,328 s on 8 vCPUs (Intel Xeon).", "the phases relaxed again in LDA, in our DFT code, with steps from PET-MAD (96 atoms): 74 s on 8 vCPUs (Intel Xeon).", "LDA relaxations and responses to fields and strains, for 1 phase, in our DFT code (96 atoms): 822 s on 8 vCPUs (Intel Xeon).", "HSE06 relaxations and responses to fields and strains, for 1 phase, in our DFT code (96 atoms): 9,239 s on 16 vCPUs (Intel Xeon)."]}